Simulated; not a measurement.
{"formula": "Rh7Sn", "space_group": "Fm-3m", "property": "orbital make-up of the electronic states", "method": {"name": "r²SCAN, with Löwdin's projections of the states", "program": "our DFT code", "known_error": "In our tests on 61 crystals, our DFT code and VASP agreed within 0.05 eV on a centre and 1 point on a share nine times in ten, but another choice of orbitals often changes a share by 10 to 60% of itself, and typically moves a centre by 0.1 eV, or by 0.3 for an early metal's d and 0.7 for a metal's p."}, "notes": ["Our DFT code projects the states on free atoms' orbitals, made orthogonal by Löwdin's method, and our own script averages over energy, so counts and shares are approximate.", "A shell's centre is the mean energy of the middle 80% of its filled states, over all its element's atoms, and its marks are the means around their 10% and 90% points. Its count includes its share of the bonds, so a formally empty shell has one too.", "Energies are from the Fermi level, and states are counted down to −12 eV, or −17 for Sn 5s and Sn 5p. A shell may have gaps between its marks, so its centre is a mean and needn't be a level. Weight in a distant band can pull a mark far out, and the centre too.", "Densities of states are of both spins, and are converged to about 5%, except beside narrow peaks and in dips. Those at the Fermi level are averaged over about 0.1 eV, so beside a steep edge they take in its tail.", "The rest of the states lies in shells that aren't named, such as most elements' outer s, or in no orbital, as between the atoms. Most metals' empty p shells aren't projected on, so their neighbours' counts and shares take in part of that weight.", "These states are calculated without spin–orbit coupling, which would split Sn 5p."], "values": {"filled_shells": {"Rh 4d": {"electrons_per_atom": 8.2, "centre_eV": -2.84, "lower_mark_eV": -5.2, "upper_mark_eV": -0.7}, "Sn 5s": {"electrons_per_atom": 1.2, "centre_eV": -8.91, "lower_mark_eV": -9.9, "upper_mark_eV": -3.0}, "Sn 5p": {"electrons_per_atom": 2.6, "centre_eV": -4.61, "lower_mark_eV": -6.3, "upper_mark_eV": -2.0}}, "states_at_the_fermi_level_per_eV_per_atom": 0.91, "mean_states_per_eV_per_atom_in_ranges_from_the_fermi_level": {"−1.5 to 0 eV": 1.38, "−0.3 to 0 eV": 0.97, "0 to 0.3 eV": 1.05, "0 to 1.5 eV": 0.81}, "shares_at_the_fermi_level_percent": {"Rh 4d": 92, "Sn 5s": 2, "Sn 5p": 1, "the rest": 5}, "states_at_the_fermi_level_per_eV_per_atom_of_its_element": {"Rh 4d": 0.96, "Sn 5s": 0.13, "Sn 5p": 0.092}}, "structure": {"cell": {"a": 7.72}, "sites": [["Rh", "4a", 0, 0, 0], ["Rh", "24d", 0, 0.25, 0.25], ["Sn", "4b", 0.5, 0.5, 0.5]], "relaxed_in": "r²SCAN", "starting_structure": "a calculated one from the Alexandria database"}, "ground_state": {"method": "r²SCAN", "program": "our DFT code", "energy_above_hull_meV_per_atom": 8, "magnetic_order": "none"}, "notes_on_the_results": {"notes": ["Within 1.5 eV of the Fermi level the density of states, per eV and atom and averaged over about 0.1 eV, is highest (2.06) at −1.35 eV. It stays above half of that from −2.08 to −0.28 eV. Within 1.5 eV of the Fermi level it is lowest (0.20) at +1.25 eV."]}, "run_times": {"this_property": ["Our DFT code, r²SCAN single point with density of states (8 atoms, 8×8×8 k-mesh, 15×15×15 k-mesh for the density of states): 21 s on 4 vCPUs (AMD EPYC)."]}}